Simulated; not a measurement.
{"formula": "NbRh3Zn2", "space_group": "P4/mmm", "property": "orbital make-up of the electronic states", "method": {"name": "r²SCAN, with Löwdin's projections of the states", "program": "our DFT code", "known_error": "In our tests on 61 crystals, our DFT code and VASP agreed within 0.05 eV on a centre and 1 point on a share nine times in ten, but another choice of orbitals often changes a share by 10 to 60% of itself, and typically moves a centre by 0.1 eV, or by 0.3 for an early metal's d and 0.7 for a metal's p."}, "notes": ["Our DFT code projects the states on free atoms' orbitals, made orthogonal by Löwdin's method, and our own script averages over energy, so counts and shares are approximate.", "A shell's centre is the mean energy of the middle 80% of its filled states, over all its element's atoms, and its marks are the means around their 10% and 90% points. Its count includes its share of the bonds, so a formally empty shell has one too.", "In our tests against measurement (in arXiv:1505.05245 and arXiv:2007.11150), r²SCAN put the d states of Zn and Cd 1.6 to 3.2 eV too high.", "Energies are from the Fermi level, and states are counted down to −12 eV, or −17 for Nb 4d and Zn 3d. A shell may have gaps between its marks, so its centre is a mean and needn't be a level. Weight in a distant band can pull a mark far out, and the centre too.", "Densities of states are of both spins, and are converged to about 5%, except beside narrow peaks and in dips. Those at the Fermi level are averaged over about 0.1 eV, so beside a steep edge they take in its tail.", "The rest of the states lies in shells that aren't named, such as most elements' outer s, or in no orbital, as between the atoms. Most metals' empty p shells aren't projected on, so their neighbours' counts and shares take in part of that weight."], "structure": {"cell": {"a": 3.136, "c": 8.741}, "sites": [["Nb", "1a", 0, 0, 0], ["Rh", "1d", 0.5, 0.5, 0.5], ["Rh", "2h", 0.5, 0.5, 0.1692], ["Zn", "2g", 0, 0, 0.3441]], "relaxed_in": "r²SCAN", "starting_structure": "a calculated one from the Alexandria database"}, "values": {"filled_shells": {"Nb 4d": {"electrons_per_atom": 4.0, "centre_eV": -3.75, "lower_mark_eV": -5.6, "upper_mark_eV": -1.1}, "Rh 4d": {"electrons_per_atom": 8.5, "centre_eV": -2.91, "lower_mark_eV": -5.2, "upper_mark_eV": -1.1}, "Zn 3d": {"electrons_per_atom": 10.0, "centre_eV": -7.25, "lower_mark_eV": -7.6, "upper_mark_eV": -6.4}}, "states_at_the_fermi_level_per_eV_per_atom": 0.45, "mean_states_per_eV_per_atom_in_ranges_from_the_fermi_level": {"−1.5 to 0 eV": 0.64, "−0.3 to 0 eV": 0.4, "0 to 0.3 eV": 0.64, "0 to 1.5 eV": 0.71}, "shares_at_the_fermi_level_percent": {"Rh 4d": 51, "Nb 4d": 31, "Zn 3d": 1, "the rest": 18}, "states_at_the_fermi_level_per_eV_per_atom_of_its_element": {"Nb 4d": 0.83, "Rh 4d": 0.46, "Zn 3d": 0.007}}, "ground_state": {"method": "r²SCAN", "program": "our DFT code", "energy_above_hull_meV_per_atom": 89, "magnetic_order": "none"}, "notes_on_the_results": {"notes": ["Within 1.5 eV of the Fermi level the density of states, per eV and atom and averaged over about 0.1 eV, is highest (1.22) at the lower end of that range. Within 1.5 eV of the Fermi level it is lowest (0.35) at −0.45 eV."]}, "run_times": {"this_property": ["Our DFT code, r²SCAN single point with density of states (6 atoms, 484 k-points, 3,528-point k-mesh for the density of states): 53 s on 4 vCPUs (Intel Xeon)."]}}